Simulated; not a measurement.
{"formula": "RuPdCuGe", "space_group": "F-43m", "property": "plasma frequency and Fermi velocity", "method": {"name": "r²SCAN", "program": "The DFT code and BoltzTraP2 26.3.1", "known_error": "In our tests on 28 metals, its plasma frequencies missed the measured ones by 13% in the median and were mostly too high, most of all in the magnets Fe and FeSn, at 1.7 and 2.6 times the measured."}, "notes": ["BoltzTraP2 interpolated the bands from 145 irreducible k-points. The sums over the Fermi surface are at 300 K, without spin–orbit coupling. The plasma frequency is Drude's, unscreened. All electrons are taken to have one mean free path λ, which isn't calculated. Correlations that make electrons heavier are left out."], "structure": {"cell": {"a": 5.976}, "sites": [["Ru", "4a", 0, 0, 0], ["Pd", "4b", 0.5, 0.5, 0.5], ["Cu", "4c", 0.25, 0.25, 0.25], ["Ge", "4d", 0.75, 0.75, 0.75]], "relaxed_in": "r²SCAN", "starting_structure": "a calculated one from the Alexandria database"}, "values": {"plasma_frequency_eV": 5.05, "rms_fermi_velocity_1e5_m_per_s": 5.6, "resistivity_times_mean_free_path_1e-16_ohm_m2": 12.2}, "ground_state": {"method": "r²SCAN", "program": "dft", "energy_above_hull_meV_per_atom": 96, "magnetic_order": "none"}, "notes_on_the_results": {"notes": ["On their own k-mesh, these sums have 0.41 states per eV and atom at the Fermi level."]}, "run_times": {"this_property": ["r²SCAN single point with band energies, 3 runs (4 atoms, 9×9×9 k-mesh): from 11 s (bands at 56 k-points) to 26 s (bands at 320 k-points) on 4 vCPUs (Intel Xeon), summing to 53 s.", "BoltzTraP2, band interpolation and Boltzmann transport, 2 runs (4 atoms, 4 bands): 10 s (56 irreducible k-points) and 13 s (145 irreducible k-points) on 4 vCPUs (Intel Xeon).", "Together these used 5.1 vCPU-minutes."]}}